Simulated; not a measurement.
{"formula": "Rb3Mg2NpSe6", "space_group": "C2/m", "property": "Bader charges", "method": {"name": "r²SCAN+rVV10, with Bader's analysis of the density", "program": "our DFT code", "known_error": "In our tests on over 100 crystals, our DFT code's and VASP's mean charges of an element differed by 0.01 e in the median, and by about 0.3 e at most, in perchlorates, where our DFT code's match a calculation with all the electrons."}, "notes": ["A Bader charge is not an oxidation state: in a salt it's usually smaller, and in an alloy it also counts how the atoms share the space.", "Our own script averages the atoms' charges, and gives any maximum of the density on a bond between two like atoms of a non-metal or metalloid to those atoms.", "The values leave out spin–orbit coupling.", "The remaining notes are on the crystal's structure and ground state.", "A partly filled 5f shell has several states in r²SCAN, and a calculation can end in one that is up to 0.1 eV per atom above the lowest, with another gap and another ranking of the magnetic orders.", "The ground state's moments on neptunium are the spins alone, without the orbital moments that spin–orbit coupling brings. The real moments on neptunium, and their order, may be quite different, or they may vanish.", "r²SCAN puts the filled 5f levels of neptunium too high and the empty ones too low, so the real gap may be much wider than r²SCAN's.", "r²SCAN+rVV10 can choose the wrong magnetic order, or give one to a crystal that really has none."], "values": {"mean_charges_e": {"Rb": 0.78, "Mg": 1.69, "Np": 1.92, "Se": -1.27}, "mean_basin_volumes_Å3": {"Rb": 27.5, "Mg": 6.4, "Np": 19.5, "Se": 37.1}}, "structure": {"cell": {"a": 7.021, "b": 12.165, "c": 8.244, "beta": 106.45}, "sites": [["Rb", "2a", 0, 0, 0], ["Rb", "4g", 0, 0.3309, 0], ["Mg", "4h", 0, 0.1663, 0.5], ["Np", "2d", 0, 0.5, 0.5], ["Se", "4i", 0.2329, 0, 0.6918], ["Se", "8j", 0.2293, 0.3344, 0.6905]], "relaxed_in": "r²SCAN+rVV10", "starting_structure": "a calculated one from the Alexandria database"}, "ground_state": {"method": "r²SCAN+rVV10", "program": "our DFT code", "energy_above_hull_meV_per_atom": 58, "magnetic_order": "antiferromagnetic"}, "run_times": {"this_property": ["Our DFT code, r²SCAN+rVV10 single point with Bader charges (24 atoms, 72 k-points, spin-polarised): 2.2 min on 16 vCPUs (Intel Xeon)."]}}